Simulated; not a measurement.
{"formula": "BaIn2P2", "space_group": "P6_3/mmc", "property": "surface energy and band edges", "of": {"face": "(1 0 -1 0)", "termination": "In (out of InP), with P (out of InP) at 1.21 Å and Ba at 2.41 Å beneath it as cut"}, "method": {"name": "r²SCAN+rVV10 on a slab, with HSE06 for the band edges that are marked so", "program": "dft", "known_error": "In our tests on ten faces, ionisation energies were on average 0.4 eV off in HSE06 and 0.8 in r²SCAN, and up to 1.1 and 1.7 too low (MgO), and seven faces' affinities 0.3 and 0.4 eV off on average, and up to 0.9 and 1.2; the surface energy is untested."}, "notes": ["The band edges given are the crystal's own.", "The surface stress is rough: in our test on one face of a metal, it went from 0.8 to 1.9 N/m with the mesh and the thickness.", "The cut isn't flat, but goes round some atoms.", "The cut breaks 5.2 Ba–P (3.20 Å) and 5.2 In–P (2.65 Å) bonds per nm², for the two new faces together.", "The slab is bare and stoichiometric. A learned potential (PET-OMat) chose its cut and starting positions, from which r²SCAN+rVV10 relaxed it, with its middle held. A reconstruction may have been missed."], "caution": "Some of these results are doubtful; see the notes after them.", "structure": {"cell": {"a": 4.177, "c": 18.349}, "sites": [["Ba", "2a", 0, 0, 0], ["In", "4f", "1/3", "2/3", 0.1743], ["P", "4f", "1/3", "2/3", 0.6148]], "relaxed_in": "r²SCAN+rVV10", "starting_structure": "a guess, made by putting other elements into another crystal's structure, and relaxing or resizing it with learned potentials", "slab": {"atoms": 50, "thickness_A": 18.1, "surface_cell": {"a": 4.18, "b": 18.35, "gamma": 90.0}}}, "values": {"surface_energy_J_per_m2": 0.77, "ionisation_energy_eV": 2.65, "electron_affinity_eV": 2.09, "ionisation_energy_hse06_eV": 2.67, "electron_affinity_hse06_eV": 1.88, "work_function_eV": 3.05, "gap_at_face_eV": 0.0, "tensile_surface_stress_averaged_over_directions_N_per_m": 0.3, "outer_atoms_move_out_from_slab_middle_A": {"In": -0.76}}, "ground_state": {"method": "r²SCAN+rVV10", "program": "dft", "energy_above_hull_meV_per_atom": 6, "magnetic_order": "none"}, "notes_on_the_results": {"notes": ["The face has states of its own at the Fermi level. Moments or a larger reconstruction could open a gap and lower the energy.", "In the slab's middle the Fermi level lies 0.4 eV under the crystal's gap. In a thick crystal, charge would pass between the face and the inside and bend the bands, so the ionisation energy and the affinity may be too low by about as much.", "HSE06 was run on a mesh that is coarse for a slab with no gap, so its band edges are less sure.", "The surface stress isn't converged with thickness: a thinner slab gives 0.5 N/m.", "The remaining notes are on the crystal's structure and ground state.", "The crystal lies 6 meV per atom above another structure of this formula, a measured one (COD 2017325) in space group P2_1/m.", "At its size, the gap in r²SCAN+rVV10 is typically 20 to 40% too narrow, by our tests, and can be under half the real one."]}, "run_times": {"this_property": ["The learned potential PET-OMat, first guess at the structure, which DFT may not use (10 atoms): 9 s on 4 vCPUs (AMD EPYC).", "The learned potential PET-OMat, screening and relaxations of candidate slabs, 3 runs (at most 128 atoms): from 43 s (1 face) to 8.7 min (14 faces) on 16 vCPUs (AMD EPYC), summing to 12 min.", "r²SCAN+rVV10 relaxation in a fixed cell, 10 runs (cell with vacuum): from 22 s (20 atoms, 24 k-points, 6 steps) to 2.1 min (100 atoms, 10 k-points, 6 steps) on 16 vCPUs, summing to 10 min.", "r²SCAN+rVV10 single point, 16 runs: from 9 s (20 atoms, 56 k-points) to 9.8 min (100 atoms, 21 k-points, cell with vacuum) on 16 vCPUs, summing to 21 min.", "r²SCAN+rVV10 single point, 3 runs: from 10 s to 14 s (both of those: 20 atoms, 12 k-points, cell with vacuum) on 4 vCPUs (AMD EPYC), summing to 37 s.", "HSE06 single point with band energies (10 atoms, 98 k-points, bands at 2 k-points): 32 s on 16 vCPUs (Intel Xeon).", "r²SCAN+rVV10 single point with band energies (10 atoms, 98 k-points, bands at 1 k-point): 6 s on 4 vCPUs (AMD EPYC).", "r²SCAN+rVV10 single point with band energies, 2 runs (40 atoms, 28 k-points, bands at 26 k-points, cell with vacuum): 36 s to 1.8 min each on 16 vCPUs.", "HSE06 single point, 4 runs (cell with vacuum): from 32 s (20 atoms, 12 k-points) to 5.6 min (60 atoms, 6 k-points) on 16 vCPUs (AMD EPYC), summing to 8.0 min.", "Together these used 14 vCPU-hours.", "These runs were for 5 cuts of its faces together."]}}